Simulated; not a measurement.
{"step": "SiH2OCH(CH2N(CH3)2)(CH3)* → dmap* + SiH2*", "abbreviations": {"dmap": "1-dimethylamino-2-propoxide, C5H12NO"}, "face": "NiSi₂(111)", "about": "Part of a network of reactions for the thermal atomic layer deposition of NiSi2 on itself. The slab was cut from the crystal at rev-vdW-DF2's lattice (a = 5.437 Å), and is 10.9 Å thick, with its lowest 50% of atoms held and Si outermost. In rev-vdW-DF2 it had the lowest surface energy of 18 endings of 9 low-index faces that aren't polar, each in its smallest cell, at chemical potentials midway between those of the film's equilibria with its two neighbouring solids. In rev-vdW-DF2's tests of this slab with Cl, CO and an adatom, a finer k-mesh than the energies' moved an energy of adsorption by up to 0.02 eV (2.5%), a wider cell (where the site was the same) by 0.009 eV (1.1%), and more held layers by 0.01 eV (1.2%), where the percentages are of those energies' mean size.", "method": "Plane-wave PAW DFT in our DFT code. rev-vdW-DF2 made the structures and vibrations, from starts that learned potentials proposed, and r²SCAN+rVV10, optB88-vdW and RPBE are single points on those structures. optB88-vdW is close kin to rev-vdW-DF2, so their agreement shows little, and RPBE has no dispersion, so it binds large fragments too weakly. A star marks what is adsorbed. Each fragment is alone in its cell on a clean face, where a film that grows is crowded and rough. Energies are electronic, with no zero-point energy unless they say so. The slab is Ni36Si72, with its lowest 54 atoms held, in a cell of 1.15 nm² by 30 Å, with a dipole correction. Its k-mesh is 2×2 shifted for structures and 3×3 shifted for energies, which are extrapolated from a Gaussian smearing of 0.2 eV. Each energy had a search for lower electronic states. rev-vdW-DF2's also tested for a magnet, and the other methods have spin only where it found one. Wavenumbers are with the slab held still, so by the reduced mass the stretch of a bond to one of its atoms is too low, by up to about half where that atom is much the lighter. Reactants and products are each at their lowest found, and apart, from runs that aren't among those timed here. Atoms count as bonded within 1.22 times the sum of their covalent radii plus 0.1 Å, and hollows of different stacking aren't told apart.", "search": "The learned potential PET-MAD began 18 scans and 40 guesses with the bonds half made, and refined the lowest, which it also tried at 24 other places. Another learned potential climbed from 32 copies of the lowest tops. DFT tried 4 of the lowest paths, and a lower one may exist. Moves between sites and conformers are taken to be faster than the step. One calculator jumped between all these structures, which is the likely cause of any warning on its trajectory's energy.", "known_errors": ["Against 15 barriers of small molecules on Ru, Rh, Ir and NiAl, derived from measurements (three are those of functionals that match molecular beams, one of them RPBE), the mean absolute error was 0.41 eV (46% of the mean size) in rev-vdW-DF2, 0.50 (55%) in r²SCAN+rVV10, 0.35 (39%) in optB88-vdW and 0.16 (18%) in RPBE. On average rev-vdW-DF2 put the 7 from the gas 0.56 eV (77%) too low, the 5 splittings on the surface 0.29 eV (31%) too low and the 3 recombinations 0.28 eV (22%) too high. In rev-vdW-DF2, 29 differences between them of over 0.2 eV (0.87 on average) were 58% off, and 86% had the right sign. So rev-vdW-DF2 missed our pass mark (0.2 eV and 25%, with differences under 50% off and 85% right in sign). RPBE met it. Trends between faces are barely tested. No measured case had a halogen, a precursor or a large ligand, or was on Mo or a silicide.", "A random 162 steps were searched again on PET-MAD alone, about three times as hard and from another seed. In rev-vdW-DF2 its top was over 0.1 eV lower (about 14% of a typical barrier) in 24, and that much higher in 11. Only 10 of the lower ones were converged saddles that lead to the products, and those were at most 0.5 eV lower.", "As a test of the program alone, VASP made r²SCAN+rVV10 single points on the same structures for 1099 steps of smaller fragments without spin. Its barriers differed from our DFT code's by a mean 0.004 eV (0.6% of their mean size), and by at most 0.03."], "outcome": "The top is a saddle that was converged on DFT's forces, with a negative curvature along its mode. DFT relaxations from its two sides gave the structures before and after it. Those could stop at 0.05 eV/Å, so either may be a shelf and no true minimum.", "top_above_the_reactants_eV": {"rev-vdW-DF2": 0.81, "r²SCAN+rVV10": 0.89, "optB88-vdW": 0.85, "RPBE": 0.4, "range": "0.49 eV, 66% of their mean size (0.08 eV without RPBE)"}, "reaction_energy_eV": {"rev-vdW-DF2": -0.02, "r²SCAN+rVV10": -0.09, "optB88-vdW": 0.05, "RPBE": -0.1, "range": "0.15 eV, of values near zero (0.14 eV without RPBE)", "signs": "differ"}, "rates": {"about": "By transition-state theory, at kT/h over the highest in free energy of the top and the two sides, with no tunnelling, diffusion or count of equivalent paths. Where two fragments meet, a constant is per site, and is to be multiplied by both coverages. The adsorbate's atoms vibrate harmonically on a rigid slab, with imaginary modes and those under 50 cm⁻¹ raised to that, which understates the entropy of what is loosely bound.", "°C": [200, 300, 400], "forward": {"rev-vdW-DF2_zero_point_change_to_the_top_eV": -0.08, "rev-vdW-DF2_prefactor_over_the_top_at_300_°C_per_s": "3.5e+13", "log10_rate_constant_per_s": {"rev-vdW-DF2": [5.7, 7.1, 8.1], "r²SCAN+rVV10": [4.8, 6.4, 7.5], "optB88-vdW": [5.3, 6.8, 7.9], "RPBE": [10.1, 10.8, 11.2], "range": [5.3, 4.4, 3.7], "range_without_RPBE": [0.9, 0.7, 0.6]}}, "backward": {"rev-vdW-DF2_zero_point_change_to_the_top_eV": -0.04, "rev-vdW-DF2_prefactor_over_the_top_at_300_°C_per_s": "4.4e+13", "log10_rate_constant_per_s": {"rev-vdW-DF2": [5.1, 6.6, 7.7], "r²SCAN+rVV10": [3.5, 5.3, 6.6], "optB88-vdW": [5.5, 7.0, 8.0], "RPBE": [8.7, 9.6, 10.2], "range": [5.2, 4.3, 3.6], "range_without_RPBE": [2.0, 1.7, 1.4]}}}, "in_rev-vdW-DF2": {"apart": {"SiH2OCH(CH2N(CH3)2)(CH3)*": "N to 1 Si; Si to 1 Si", "dmap*": "O to 1 Si; N to 1 Si", "SiH2*": "Si to 1 Ni and 2 Si"}, "along_the_path": {"before": {"eV_against_the_top_on_the_structures_mesh": -0.01, "parting_O19–Si20_Å": 1.95, "bonded": "O to 1 Si; Si to 1 Ni and 2 Si"}, "top": {"eV_against_the_top_on_the_structures_mesh": 0.0, "parting_O19–Si20_Å": 2.14, "bonded": "O to 1 Si; Si to 1 Ni and 2 Si"}, "after": {"eV_against_the_top_on_the_structures_mesh": -0.34, "parting_O19–Si20_Å": 3.14, "bonded": "O to 1 Si; Si to 1 Ni and 2 Si"}}, "at_the_top": {"bonds_to_the_slab_Å": {"O19–Si(s)": [1.73], "Si20–Ni(s)": [2.35], "Si20–Si(s)": [2.38, 2.78]}, "own_bonds_Å": {"C1–C5": 1.51, "C5–C7": 1.53, "C7–N10": 1.45, "N10–C11": 1.46, "N10–C15": 1.46, "C5–O19": 1.47, "O19–Si20": 2.14, "Si20–H21": 1.49, "Si20–H22": 1.5}, "bader_charge_e": -0.34, "bader_charges_e": {"C1": 0.03, "C5": 0.42, "C7": 0.35, "N10": -0.95, "C11": 0.34, "C15": 0.33, "O19": -1.37, "Si20": 1.76}, "work_function_eV": {"clean": 4.74, "with_it": 4.14}, "d_band_centre_of_the_bonded_atoms_when_clean_eV": -2.67, "largest_move_of_a_slab_atom_Å": 0.17, "wavenumbers_cm-1": "42i 26 36 63 78 105 127 155 162 179 231 244 253 265 320 321 393 401 442 457 478 586 655 775 821 847 856 888 905 1018 1027 1035 1073 1085 1120 1138 1191 1250 1265 1303 1316 1350 1361 1391 1410 1426 1430 1434 1438 1441 1443 1455 2093 2144 2748 2810 2824 2899 2942 2955 2968 2973 3013 3014 3020 3028", "structure_Å": "C1 0.00 0.00 3.70; H2 0.72 0.65 4.22; H3 -0.52 -0.61 4.45; H4 -0.73 0.63 3.18; C5 0.71 -0.92 2.72; H6 -0.03 -1.52 2.16; C7 1.75 -1.84 3.37; H8 2.45 -1.21 3.93; H9 2.33 -2.33 2.55; N10 1.17 -2.82 4.27; C11 2.19 -3.39 5.13; H12 2.98 -3.94 4.56; H13 1.73 -4.11 5.83; H14 2.68 -2.60 5.72; C15 0.45 -3.87 3.55; H16 -0.40 -3.45 2.99; H17 1.11 -4.41 2.83; H18 0.06 -4.60 4.27; O19 1.44 -0.13 1.72; Si20 2.51 1.72 1.60; H21 3.48 1.44 2.71; H22 1.25 2.35 2.08; Si(s) 1.09 -0.08 0.03; Ni(s) 2.96 1.11 -0.62; Si(s) 3.07 3.47 0.10"}}, "run_times": ["a search for a fragment's poses with the learned potential PET-MAD (130 atoms): 1,793 s on 16 vCPUs (Intel Xeon).", "a search for a step's saddles with the learned potential PET-MAD (130 atoms): 1,951 s on 16 vCPUs (AMD EPYC).", "rev-vdW-DF2 search for a saddle and its ends in our DFT code, with the learned potential PET-MAD choosing the steps, 2 runs (130 atoms): 452 to 1,088 s each on 16 vCPUs (AMD EPYC).", "rev-vdW-DF2 relaxation of a slab in our DFT code (108 atoms): 33 s on 16 vCPUs (AMD EPYC).", "rev-vdW-DF2 single point on a slab in our DFT code, with a search for lower electronic states, 3 runs (108 to 130 atoms): 26 to 509 s each on 16 vCPUs (AMD EPYC, Intel Xeon).", "r²SCAN+rVV10 single point on a slab in our DFT code, with a search for lower electronic states, 2 runs (108 to 130 atoms): 154 to 227 s each on 16 vCPUs (AMD EPYC).", "optB88-vdW single point on a slab in our DFT code, with a search for lower electronic states, 2 runs (108 to 130 atoms): 47 to 72 s each on 16 vCPUs (AMD EPYC).", "RPBE single point on a slab in our DFT code, with a search for lower electronic states, 2 runs (108 to 130 atoms): 34 to 64 s each on 16 vCPUs (AMD EPYC).", "searches for saddles and their ends with a learned potential, and not DFT (130 atoms): 9 s on one shared H100.", "rev-vdW-DF2 force constants of an adsorbate by finite differences in our DFT code, 4 runs (130 atoms): 708 to 1,366 s each on 16 vCPUs (AMD EPYC, Intel Xeon)."]}